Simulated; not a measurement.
{"fragment": "Ta((CH3)3CN)(N(CH3)2)N", "formula": "TaC6H15N3", "face": "ε-TaN(10-11)", "about": "Part of a network of reactions for the thermal atomic layer deposition of TaN on itself. The slab was cut from the crystal at rev-vdW-DF2's lattice (a = 5.210, c = 2.913 Å), and is 9.2 Å thick, with its lowest 58% of atoms held and N outermost. In rev-vdW-DF2 it had the lowest surface energy of 12 endings with the film's own formula, of 4 low-index faces that aren't polar, each in its smallest cell. In rev-vdW-DF2's tests of this slab with Cl, CO and an adatom, a finer k-mesh than the energies' moved an energy of adsorption by up to 0.02 eV (0.7%), a wider cell (where the site was the same) by 0.006 eV (0.3%), and more held layers by 0.03 eV (1.1%), where the percentages are of those energies' mean size. Vibrations are taken on a rigid slab, so by the reduced mass the stretch of a bond to one of its N, other than H's, can be a quarter or more too low. The film is taken to be this form of the crystal, though it may grow in another, or be amorphous.", "method": "Plane-wave PAW DFT. rev-vdW-DF2 made the structures and vibrations, from starts that learned potentials proposed, and r²SCAN+rVV10, optB88-vdW and RPBE are single points on those structures. optB88-vdW is close kin to rev-vdW-DF2, so their agreement shows little, and RPBE has no dispersion, so it binds large fragments too weakly. A star marks what is adsorbed. Each fragment is alone in its cell on a clean face, where a film that grows is crowded and rough. Energies are electronic, with no zero-point energy unless they say so. The slab is Ta84N84, with its lowest 98 atoms held, in a cell of 1.96 nm² by 27.5 Å, with a dipole correction. Its k-mesh is 2×2 shifted for structures and 2×2 shifted for energies, which are extrapolated from a Gaussian smearing of 0.2 eV. Each energy had a search for lower electronic states. rev-vdW-DF2's also tested for a magnet, and the other methods have spin only where it found one. Free molecules and solids were relaxed in rev-vdW-DF2 too, in cells and meshes of their own, and each method has one cutoff for them and the slab. Atoms count as bonded within 1.22 times the sum of their covalent radii plus 0.1 Å, and hollows of different stacking aren't told apart. Wavenumbers are with the slab held still, so by the reduced mass the stretch of a bond to one of its atoms is too low, by up to about half where that atom is much the lighter.", "search": "The learned potential PET-MAD relaxed 112 starts, which were made by docking it at random sites. It then tried 96 changes to the lowest. Another learned potential relaxed 144 more starts. DFT relaxed 4 of the proposed structures.", "known_errors": ["Against 9 binding energies of H, O and small molecules on Ru, Rh and Ir, derived from measurements, the mean absolute error was 0.33 eV (29% of the mean size) in rev-vdW-DF2, 0.49 (43%) in r²SCAN+rVV10, 0.33 (29%) in optB88-vdW and 0.29 (25%) in RPBE. In rev-vdW-DF2, all of them were too strong. RPBE's error is mostly that of NH₃ and two alkanes, which it binds too weakly or not at all. In rev-vdW-DF2, 7 differences between them of over 0.2 eV (0.61 on average) were 25% off, and 100% had the right sign. So rev-vdW-DF2 missed our pass mark (0.2 eV and 25%, with differences under 50% off and 85% right in sign). Trends between faces are barely tested. No measured case had a halogen, a precursor or a large ligand, or was on Mo or a compound.", "In all 26 whole reactions that were checked against tabulated enthalpies (of metal halides, carbonyls and RuO₄), all four methods put the way from the gaseous precursor to the film too far uphill, by a mean 1.6 to 1.9 eV a molecule (47% to 57% of the mean size). Their spread doesn't show this error, and how it's shared among the steps is unknown.", "A random 75 early fragments were searched again, about three times as hard and from another seed. In rev-vdW-DF2 that found a state over 0.1 eV lower (3% of a mean formation energy) in 6 of them, by at most 0.8 eV. The larger ones among them had had about 50 to 65 starts on PET-MAD, where later ones have 112."], "first_starts_that_became_something_else_on_PET-MAD": {"Ta((CH3)3CN)N* + N(CH3)2*": 1, "Ta((CH3)3CN)(N(CH3)2)* + N*": 1}, "formation_energy_eV": {"reaction": "Ta(solid) + 6 CH4(g) + 3 NH3(g) → Ta((CH3)3CN)(N(CH3)2)N* + 9 H2(g)", "rev-vdW-DF2": 0.24, "r²SCAN+rVV10": 0.54, "optB88-vdW": -0.14, "RPBE": 3.57, "range": "3.71 eV, 331% of their mean size (0.68 eV without RPBE)", "signs": "differ"}, "in_rev-vdW-DF2": {"bonded": "Ta to 2 N and 4 Ta; C to 1 Ta; H to 1 Ta; N to 2 Ta (×2)", "bonds_to_the_slab_Å": {"Ta1–N(s)": [2.18, 2.22], "Ta1–Ta(s)": [2.79, 3.17, 3.18, 3.44], "C11–Ta(s)": [2.76], "H14–Ta(s)": [2.19], "N15–Ta(s)": [2.2, 2.62], "N25–Ta(s)": [2.06, 2.15]}, "own_bonds_Å": {"C2–C6": 1.53, "C6–C7": 1.54, "C6–C11": 1.55, "Ta1–N15": 2.09, "C6–N15": 1.5, "Ta1–N20": 1.99, "C16–N20": 1.46, "N20–C21": 1.46, "Ta1–N25": 1.96}, "bader_charge_e": -0.83, "bader_charges_e": {"Ta1": 2.15, "C2": 0.01, "C6": 0.35, "C7": -0.0, "C11": -0.12, "N15": -1.32, "C16": 0.33, "N20": -1.16, "C21": 0.34, "N25": -1.45}, "work_function_eV": {"clean": 4.27, "with_it": 3.72}, "d_band_centre_of_the_bonded_atoms_when_clean_eV": 0.89, "largest_move_of_a_slab_atom_Å": 0.18, "wavenumbers_cm-1": "47 56 64 69 98 103 117 146 153 169 180 214 222 238 241 255 285 289 321 349 360 375 403 466 478 527 535 549 688 761 865 909 911 943 962 1004 1042 1048 1058 1117 1132 1144 1181 1215 1242 1278 1341 1362 1389 1397 1412 1419 1429 1434 1437 1439 1442 1452 1458 1485 2490 2871 2877 2894 2912 2919 2934 2937 2976 2998 3002 3008 3012 3023 3029", "poses_and_their_eV_above_it_on_the_structures_mesh": [["Ta to 2 N and 4 Ta; C to 1 Ta; H to 1 Ta; N to 2 Ta (×2)", 0.0], ["Ta to 1 N and 2 Ta; N to 1 Ta; N to 2 Ta", 0.15], ["Ta to 2 N and 4 Ta; N to 1 Ta; N to 2 Ta", 0.21]], "structure_Å": "Ta1 0.00 0.00 1.13; C2 0.90 3.31 3.00; H3 1.60 3.86 2.34; H4 0.69 3.93 3.88; H5 1.40 2.39 3.34; C6 -0.39 2.97 2.25; C7 -1.39 2.27 3.21; H8 -0.93 1.39 3.68; H9 -1.70 2.97 4.00; H10 -2.29 1.96 2.65; C11 -1.08 4.29 1.81; H12 -1.25 4.96 2.67; H13 -2.07 4.05 1.36; H14 -0.35 4.80 1.11; N15 -0.09 2.09 1.08; C16 1.58 -0.49 3.67; H17 1.45 0.02 4.64; H18 2.27 0.09 3.05; H19 2.05 -1.48 3.86; N20 0.30 -0.66 2.99; C21 -0.62 -1.50 3.73; H22 -1.57 -1.62 3.18; H23 -0.85 -1.06 4.72; H24 -0.19 -2.51 3.90; N25 -1.82 -0.44 0.55; Ta(s) -0.90 -1.05 -1.30; Ta(s) 2.38 -1.49 -0.85; Ta(s) -1.24 2.20 -0.78; N(s) 0.18 0.74 -0.96; Ta(s) 2.01 1.87 -0.47; N(s) 0.59 -1.82 0.07; Ta(s) -1.49 5.67 -0.54; Ta(s) -3.53 0.06 -0.48"}, "run_times": ["a search for a fragment's poses with the learned potential PET-MAD (193 atoms): 1,782 s on 16 vCPUs (Intel Xeon).", "relaxations with a learned potential, and not DFT (193 atoms): 56 s on one shared H100.", "rev-vdW-DF2 relaxation of a slab, 5 runs (168 to 193 atoms): 202 to 2,900 s each on 16 vCPUs (AMD EPYC, Intel Xeon).", "a run of the DFT code that needed more memory, 2 runs (168 to 193 atoms): 312 to 379 s each on 16 vCPUs (AMD EPYC).", "rev-vdW-DF2 single point on a slab, with a search for lower electronic states, 2 runs (168 to 193 atoms): 849 to 890 s each on 32 vCPUs (AMD EPYC).", "r²SCAN+rVV10 single point on a slab, with a search for lower electronic states, 2 runs (168 to 193 atoms): 1,000 to 1,427 s each on 16 vCPUs (Intel Xeon).", "optB88-vdW single point on a slab, with a search for lower electronic states, 2 runs (168 to 193 atoms): 334 to 496 s each on 16 vCPUs (AMD EPYC, Intel Xeon).", "RPBE single point on a slab, with a search for lower electronic states, 2 runs (168 to 193 atoms): 163 to 431 s each on 16 vCPUs (AMD EPYC, Intel Xeon).", "rev-vdW-DF2 single point on a slab, with a search for lower electronic states (168 atoms): 192 s on 16 vCPUs (AMD EPYC).", "rev-vdW-DF2 force constants of an adsorbate by finite differences in the DFT code, 5 runs (193 atoms): 2,814 to 5,230 s each on 16 vCPUs (AMD EPYC, Intel Xeon)."]}